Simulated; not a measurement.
{"formula": "K2AgSb", "space_group": "Cmcm", "property": "electric field gradients and quadrupole couplings", "method": {"name": "r²SCAN+rVV10", "program": "dft", "known_error": "In our tests on 74 crystals, 83 quadrupole couplings of various elements lay typically 10% from the measured ones, and within 25% four times in five, though small ones can be far off."}, "notes": ["The gradients are for atoms at rest. Vzz is the tensor's principal value of largest size. A coupling is the size of eQVzz/h, for the isotope's tabulated quadrupole moment Q (Stone, IAEA, INDC(NDS)-0833, 2021).", "Spin–orbit coupling is left out, which can move the gradients at and beside Sb. In our tests it moved some heavy elements' by next to nothing, and Bi's in Bi₂Se₃ by over half.", "The remaining notes are on the crystal's structure and ground state.", "The gap in r²SCAN+rVV10 is typically 20 to 30% too narrow, by our tests."], "values": {"sites": {"K": {"Vzz_1e21_V_per_m2": -1.0, "asymmetry": 0.57, "isotope": "39K", "quadrupole_coupling_size_MHz": 1.46, "highest_NQR_line_MHz": 0.767}, "Ag": {"Vzz_1e21_V_per_m2": -18.6, "asymmetry": 0.16}, "Sb": {"Vzz_1e21_V_per_m2": -9.28, "asymmetry": 0.77, "Vzz_axis": "along a", "isotope": "121Sb", "quadrupole_coupling_size_MHz": 122, "highest_NQR_line_MHz": 33.5}}}, "structure": {"cell": {"a": 10.384, "b": 8.28, "c": 6.201}, "sites": [["K", "8g", 0.1718, 0.3523, 0.25], ["Ag", "4a", 0, 0, 0], ["Sb", "4c", 0, 0.7338, 0.25]], "relaxed_in": "r²SCAN+rVV10", "starting_structure": "a calculated one from the Open Quantum Materials Database"}, "ground_state": {"method": "r²SCAN+rVV10", "program": "dft", "energy_above_hull_meV_per_atom": 0, "magnetic_order": "none"}, "notes_on_the_results": {"notes": ["By Löwdin's projections, Sb's p orbital along the axis of Vzz holds 1.63 electrons, and the two across it 1.46 each on average. These counts move charge from anions to cations, so they compare only between sites with like neighbours, and to about 0.03 electron. In our tests an imbalance of under 0.2 electron followed the gradient poorly."]}, "run_times": {"this_property": ["r²SCAN+rVV10 single point with electric field gradients (8 atoms, 144 k-points): 24 s on 4 vCPUs (Intel Xeon).", "r²SCAN+rVV10 single point (8 atoms, 144 k-points): 34 s on 4 vCPUs (Intel Xeon).", "Together these used 3.9 vCPU-minutes."]}}